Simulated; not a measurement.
{"formula": "LiCm2OsO6", "space_group": "P2_1/c", "property": "electric field gradients and quadrupole couplings", "method": {"name": "r²SCAN", "program": "dft", "known_error": "These runs use the DFT code's usual PAW data, as the ground state did."}, "notes": ["The gradients are for atoms at rest. Vzz is the tensor's principal value of largest size. A coupling is the size of eQVzz/h, for the isotope's tabulated quadrupole moment Q (Stone, IAEA, INDC(NDS)-0833, 2021). A site's number counts its element's sites in the structure's order.", "Spin–orbit coupling is left out, which can move the gradients at and beside Cm and Os. In our tests it moved some heavy elements' by next to nothing, and Bi's in Bi₂Se₃ by over half.", "We haven't compared a gradient at Os with measurement, so the known error doesn't cover it.", "The gradients are those of the magnetic state, whose order, uneven filling of the orbitals or slight distortion can give a site a gradient or an asymmetry that the structure's symmetry forbids. Where it makes a site's atoms differ, the largest is given. An NQR line leaves out the hyperfine field of that order, which would split it.", "The gradient at Os depends on how its open d shell is filled, which spin–orbit coupling, left out here, can change. In our tests on four salts of Fe with nearly degenerate d orbitals, the splittings were mostly 1.6 to 3 times too large.", "The remaining notes are on the crystal's structure and ground state.", "Nearly all the compounds of Cm from which the hull is built are copies of like elements' compounds, so a missing competing phase is likelier than usual.", "The magnetic orders were compared without spin–orbit coupling, which is strong on Os, and can change which is lowest.", "r²SCAN can choose the wrong magnetic order, or give one to a crystal that really has none."], "caution": "The crystal's structure or ground state is in some doubt; see the notes after the results.", "structure": {"cell": {"a": 5.38, "b": 5.79, "c": 9.433, "beta": 125.52}, "sites": [["Li", "2a", 0, 0, 0], ["Cm", "4e", 0.267, 0.0744, 0.7486], ["Os", "2d", 0.5, 0, 0.5], ["O", "4e", 0.151, 0.0332, 0.2548], ["O", "4e", 0.2489, 0.6832, 0.049], ["O", "4e", 0.3798, 0.2102, 0.056]], "relaxed_in": "r²SCAN", "starting_structure": "a guess, made by putting other elements into another crystal's structure, with its cell estimated from like compounds, by learned potentials and a fit to DFT's volumes"}, "values": {"sites": {"Li": {"Vzz_1e21_V_per_m2": -0.08, "asymmetry": 0.64, "isotope": "7Li", "quadrupole_coupling_size_MHz": 0.077, "highest_NQR_line_MHz": 0.041}, "Cm": {"Vzz_1e21_V_per_m2": null}, "Os": {"Vzz_1e21_V_per_m2": 3.32, "asymmetry": 0.47, "Vzz_axis": "at 82° to its shortest bond (to O)", "isotope": "189Os", "quadrupole_coupling_size_MHz": 69.0, "highest_NQR_line_MHz": 35.8}, "O1": {"Vzz_1e21_V_per_m2": 5.2, "asymmetry": 0.27, "isotope": "17O", "quadrupole_coupling_size_MHz": 3.22, "highest_NQR_line_MHz": 0.952}, "O2": {"Vzz_1e21_V_per_m2": 4.92, "asymmetry": 0.54, "isotope": "17O", "quadrupole_coupling_size_MHz": 3.05, "highest_NQR_line_MHz": 0.869}, "O3": {"Vzz_1e21_V_per_m2": 5.66, "asymmetry": 0.63, "isotope": "17O", "quadrupole_coupling_size_MHz": 3.5, "highest_NQR_line_MHz": 0.985}}}, "ground_state": {"method": "r²SCAN", "program": "dft", "energy_above_hull_meV_per_atom": 0, "magnetic_order": "ferrimagnetic"}, "notes_on_the_results": {"notes": ["In 10²¹ V/m², Vzz comes out as −28.6 (asymmetry 0.37) at Cm. That isn't given as a value, since the f shell may be partly filled, and this calculation can't be relied on for which of its orbitals are filled.", "By Löwdin's projections in the DFT code, Os's d orbitals hold 5.77 electrons, and dxy + dx²−y² − (dxz + dyz)/2 − dz² is 0.00, with z along the axis of Vzz. These counts move charge from anions to cations, so they compare only between sites with like neighbours, and to about 0.03 electron. A positive imbalance makes Vzz more positive, but uneven p orbitals, which aren't counted, often outweigh it.", "The remaining notes are on the crystal's structure and ground state.", "Without a U, the gap in r²SCAN of a compound with moments on an open d shell can be several times too narrow."]}, "run_times": {"this_property": ["r²SCAN single point with electric field gradients (20 atoms, 168 k-points, spin-polarised): 2.1 min on 4 vCPUs (Intel Xeon).", "r²SCAN single point (20 atoms, 168 k-points, spin-polarised): 53 s on 16 vCPUs (Intel Xeon).", "Together these used 23 vCPU-minutes."]}}